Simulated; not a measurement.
{"material": "amorphous SiO₂/largely crystalline HfO₂ with an oxide layer of 50% Al and 50% Ga", "family": "dipole layers between amorphous silica and largely crystalline hafnia", "design": {"dopant": "Ga", "codopant": "Al", "share": 50}, "added_cations_1e14_per_cm2": {"Al": 3.63, "Ga": 3.63}, "method": "Learned potentials made this structure. NEP89 quenched the two films, and PET-MAD relaxed them, and then, with every mass set to 25 u, melted the middle of the stack at 5000 K, held it at 3200 K for 4.5 ps, cooled it to 1400 K in 9 ps and then to 100 K, and relaxed it. r²SCAN at 500 eV (PAW, Γ point, dipole correction) then relaxed it for up to 12 steps, towards 0.12 eV/Å. Atoms tagged 0 stayed where the potentials put them, and those tagged 2 moved as one body. The undoped stacks' and crystalline oxides' values were calculated beforehand in the DFT code, with the same PAW files. A threshold shift is the vacuum step of a blank, which is the same stack with a layer of HfO₂, less this stack's.", "check_against_measurements": "This method missed its check: for six elements, differences between mean shifts were 0.32 V off, where 0.25 was allowed and predicting no change gives 0.44. That supports a large change's direction, and not its size. The other quantities are unchecked. Measured with Al alone, in other stacks: +40 mV for each 10¹⁴/cm² (Suarez-Segovia et al., IEEE Electron Device Letters), and +0.12 V for 0.56 nm of its oxide (Zheng et al., IEEE Transactions on Electron Devices, 2022). No measured shift was compared for Ga.", "limits": "There is no silicon channel, gate metal or fixed charge, and the layer was put at the interface by hand. The potentials have no explicit long-range electrostatics. PET-MAD's energies favour large dipoles more than r²SCAN's do, so it probably exaggerates differences between layers. The slab's free faces can set its gap. The melt's height is fixed by an assumed volume for each oxide, which the added thickness mostly repeats.", "note": "This is one small glass. Its step scatters from glass to glass by 0.6 to 1.2 V, depending on the layer, so only the mean of many is a prediction. A state's shares are as the DFT code divides it among the atoms, and another division would give other shares.", "zero_of_the_shifts": "The blank only adds HfO₂ to HfO₂, which should shift nothing, yet its vacuum step lies 0.26 ± 0.05 V from that of the stack with no layer, for an unknown cause. So the zero of these shifts is unsure by about that much, and those from the blank were mostly more negative than the measured ones.", "threshold_shift_of_all_cells_V": {"mean": 0.173, "standard_error": 0.076, "cells": 128, "mean_from_the_stack_with_no_layer": 0.437}, "r2SCAN": {"vacuum_step_hafnia_less_silica_eV": -2.45, "slab_gap_eV": 3.502, "highest_filled_state_shares": {"Si": 0.01, "O": 0.95, "Hf": 0.0, "Al": 0.0, "Ga": 0.03}, "lowest_empty_state_shares": {"Si": 0.0, "O": 0.4, "Hf": 0.58, "Al": 0.0, "Ga": 0.02}, "threshold_shift_V": 0.585, "largest_force_left_eV_per_angstrom": 0.088, "dopants": {"Al": {"effective_coordination_number": 4.08, "oxygen_bond_angstrom": 1.786, "share_of_its_oxygens_on_Si": 0.4, "share_of_its_oxygens_on_Hf": 0.47}, "Ga": {"effective_coordination_number": 4.18, "oxygen_bond_angstrom": 1.886, "share_of_its_oxygens_on_Si": 0.21, "share_of_its_oxygens_on_Hf": 0.57}}, "Si_O_Si_bridges": 41, "oxygens_on_one_Si": 14, "O_O_bonds": 0}, "structure_from_the_learned_potentials": {"cell_angstrom": [10.5, 10.5, 29.0], "elements": "Si O O O O Si O Si O O O O O O O O Si O O O O Si Si O Si Si Si Si O O O O O O O O O Si O O O Si Si O O O Si O Si Si Si Si O O Si O O O O O O O Si Si O O Si Si O Si O O O O O O O Hf O O O O O O Hf Hf Hf Hf Hf Hf Hf O O Hf Hf Hf Hf Hf Hf Hf Hf Hf Hf O O O O O Hf O O O Hf O O Hf O O O O O O O O O O O O O Hf O O Hf O O O O O Hf O O O O O Al O O O Al Ga O O O O Al O Ga O Ga Al O Ga O O", "tags": "00000110011001011111111110001000100000011011111001110100100101001111111022111212111212111222212111111221221221112122111222122212221122221112211211111111111111111111", "positions_angstrom": [[9.438, 1.567, 7.498], [3.667, 6.087, 7.657], [10.252, 8.343, 5.877], [7.912, 2.169, 7.651], [0.241, 3.894, 8.779], [0.007, 1.319, 12.743], [5.392, 8.584, 16.283], [0.986, 3.529, 7.406], [6.335, 0.138, 7.412], [6.189, 6.28, 12.098], [5.961, 0.733, 11.72], [3.45, 8.221, 9.18], [4.907, 9.695, 5.52], [0.277, 2.076, 11.342], [9.073, 8.654, 8.377], [1.937, 5.699, 13.11], [9.079, 6.428, 13.807], [2.82, 9.713, 15.275], [0.655, 5.582, 10.898], [3.522, 10.308, 12.328], [0.371, 10.265, 12.323], [6.16, 7.317, 10.852], [5.095, 9.935, 12.176], [9.166, 1.996, 13.384], [10.105, 4.944, 9.844], [6.342, 1.71, 7.767], [2.511, 9.424, 8.59], [1.383, 8.343, 6.081], [0.511, 3.899, 15.312], [2.467, 2.821, 7.528], [5.47, 8.047, 7.461], [5.261, 2.635, 6.951], [5.681, 9.341, 13.575], [9.355, 0.16, 6.717], [1.267, 4.969, 6.731], [10.402, 2.577, 6.642], [9.43, 6.233, 9.117], [3.481, 10.419, 5.932], [10.253, 1.352, 8.892], [1.747, 9.996, 9.914], [5.418, 6.54, 9.62], [2.72, 5.62, 6.411], [3.411, 5.38, 13.652], [9.11, 3.783, 10.406], [5.899, 1.754, 9.304], [1.784, 7.978, 11.732], [1.009, 6.599, 12.126], [7.583, 8.795, 6.132], [6.082, 9.27, 6.597], [6.642, 1.821, 10.741], [0.939, 9.258, 11.144], [9.073, 7.734, 9.658], [2.229, 6.995, 5.647], [8.226, 1.399, 10.571], [9.071, 9.065, 6.788], [2.196, 9.582, 5.362], [10.146, 7.13, 12.83], [1.453, 8.596, 7.687], [3.56, 4.339, 5.744], [7.671, 7.684, 10.428], [3.37, 10.364, 7.572], [10.14, 8.496, 10.563], [4.518, 7.212, 8.47], [3.714, 2.834, 6.431], [5.374, 8.698, 11.136], [7.524, 5.924, 17.815], [0.673, 2.257, 15.465], [10.0, 4.943, 16.005], [2.024, 1.976, 16.269], [9.601, 2.198, 10.226], [6.492, 3.335, 11.204], [3.457, 1.497, 5.501], [0.361, 9.681, 21.612], [3.865, 1.907, 21.82], [2.173, 8.527, 20.031], [2.257, 0.537, 19.711], [9.122, 0.455, 19.638], [7.364, 0.435, 23.2], [7.425, 3.388, 17.968], [7.36, 9.68, 21.613], [9.066, 3.249, 19.942], [5.639, 3.259, 19.908], [2.129, 3.317, 19.993], [5.612, 6.842, 23.631], [7.387, 4.649, 19.567], [3.863, 0.433, 23.199], [9.236, 1.802, 18.079], [7.366, 9.92, 19.443], [5.829, 7.659, 14.503], [2.112, 8.272, 22.096], [9.113, 3.025, 22.116], [9.11, 4.399, 23.585], [2.113, 1.585, 23.636], [9.158, 7.199, 18.345], [5.612, 8.272, 22.096], [0.436, 9.773, 19.494], [2.096, 1.955, 18.244], [5.696, 2.046, 18.209], [5.749, 7.27, 17.947], [3.738, 4.765, 19.558], [3.926, 9.924, 19.543], [7.361, 5.691, 23.21], [3.862, 5.692, 23.21], [5.585, 5.764, 19.45], [9.111, 6.84, 23.631], [5.611, 9.646, 23.563], [5.752, 5.901, 16.192], [2.11, 4.399, 23.585], [5.613, 3.023, 22.117], [3.681, 6.152, 17.795], [7.516, 8.427, 18.008], [0.468, 0.593, 18.024], [0.362, 5.691, 23.209], [4.124, 0.665, 17.663], [3.86, 4.431, 21.631], [0.363, 0.435, 23.199], [9.159, 8.498, 19.949], [5.635, 0.58, 19.723], [10.232, 5.444, 17.547], [0.361, 4.433, 21.629], [5.612, 4.4, 23.584], [7.362, 4.433, 21.63], [1.92, 5.816, 19.512], [0.362, 1.91, 21.82], [9.115, 9.644, 23.564], [2.111, 6.841, 23.629], [7.743, 7.223, 14.225], [3.862, 7.155, 21.814], [0.361, 7.154, 21.812], [9.112, 8.27, 22.096], [0.494, 8.116, 18.109], [9.135, 5.837, 19.824], [2.114, 3.024, 22.116], [9.113, 1.584, 23.638], [7.362, 7.154, 21.813], [7.364, 1.909, 21.821], [1.13, 1.574, 13.963], [4.298, 4.335, 12.756], [0.283, 4.534, 19.514], [5.615, 1.584, 23.638], [2.113, 9.646, 23.564], [5.609, 3.364, 16.311], [5.587, 8.493, 19.778], [3.857, 9.68, 21.611], [6.994, 4.573, 16.578], [9.913, 6.35, 15.242], [8.502, 4.214, 15.692], [0.4, 3.095, 18.146], [8.354, 3.472, 13.912], [4.186, 4.779, 16.597], [3.414, 4.4, 15.008], [9.764, 1.756, 16.093], [3.528, 8.677, 17.945], [4.164, 6.746, 13.994], [3.969, 9.696, 16.514], [3.746, 3.45, 18.012], [4.93, 3.086, 14.456], [4.394, 1.442, 14.484], [2.214, 7.379, 18.485], [6.007, 4.545, 12.277], [6.583, 3.738, 13.828], [3.005, 0.418, 13.973], [7.325, 0.85, 17.87], [8.85, 4.96, 13.18]]}, "structure_after_r2SCAN": {"cell_angstrom": [10.5, 10.5, 29.0], "elements": "Si O O O O Si O Si O O O O O O O O Si O O O O Si Si O Si Si Si Si O O O O O O O O O Si O O O Si Si O O O Si O Si Si Si Si O O Si O O O O O O O Si Si O O Si Si O Si O O O O O O O Hf O O O O O O Hf Hf Hf Hf Hf Hf Hf O O Hf Hf Hf Hf Hf Hf Hf Hf Hf Hf O O O O O Hf O O O Hf O O Hf O O O O O O O O O O O O O Hf O O Hf O O O O O Hf O O O O O Al O O O Al Ga O O O O Al O Ga O Ga Al O Ga O O", "tags": "00000110011001011111111110001000100000011011111001110100100101001111111022111212111212111222212111111221221221112122111222122212221122221112211211111111111111111111", "positions_angstrom": [[9.438, 1.567, 7.498], [3.667, 6.087, 7.657], [10.252, 8.343, 5.877], [7.912, 2.169, 7.651], [0.241, 3.894, 8.779], [0.153, 1.146, 12.791], [5.649, 8.193, 16.434], [0.986, 3.529, 7.406], [6.335, 0.138, 7.412], [6.305, 6.122, 12.091], [6.038, 0.56, 11.724], [3.45, 8.221, 9.18], [4.907, 9.695, 5.52], [0.325, 1.951, 11.396], [9.073, 8.654, 8.377], [2.164, 5.554, 13.114], [9.314, 6.194, 13.987], [3.092, 9.403, 15.387], [0.665, 5.51, 10.951], [3.64, 10.108, 12.472], [0.463, 10.106, 12.356], [6.2, 7.188, 10.86], [5.205, 9.769, 12.258], [9.337, 1.78, 13.507], [10.11, 4.925, 9.856], [6.342, 1.71, 7.767], [2.511, 9.424, 8.59], [1.383, 8.343, 6.081], [0.744, 3.543, 15.432], [2.467, 2.821, 7.528], [5.47, 8.047, 7.461], [5.261, 2.635, 6.951], [5.881, 9.151, 13.632], [9.355, 0.16, 6.717], [1.267, 4.969, 6.731], [10.402, 2.577, 6.642], [9.43, 6.233, 9.117], [3.481, 10.419, 5.932], [10.253, 1.352, 8.892], [1.752, 9.94, 9.943], [5.418, 6.497, 9.608], [2.72, 5.62, 6.411], [3.577, 5.179, 13.79], [9.17, 3.723, 10.459], [5.935, 1.703, 9.323], [1.859, 7.846, 11.716], [1.154, 6.457, 12.187], [7.583, 8.795, 6.132], [6.082, 9.27, 6.597], [6.689, 1.684, 10.754], [0.995, 9.123, 11.15], [9.08, 7.725, 9.656], [2.229, 6.995, 5.647], [8.283, 1.308, 10.609], [9.071, 9.065, 6.788], [2.196, 9.582, 5.362], [10.379, 6.962, 13.064], [1.453, 8.596, 7.687], [3.56, 4.339, 5.744], [7.684, 7.641, 10.435], [3.37, 10.364, 7.572], [10.16, 8.389, 10.62], [4.518, 7.212, 8.47], [3.714, 2.834, 6.431], [5.388, 8.526, 11.224], [7.807, 5.439, 17.964], [0.899, 1.903, 15.569], [10.206, 4.553, 16.127], [2.246, 1.572, 16.367], [9.647, 2.132, 10.273], [6.551, 3.179, 11.271], [3.457, 1.497, 5.501], [0.665, 9.122, 21.754], [4.169, 1.348, 21.962], [2.484, 7.978, 20.186], [2.536, 0.015, 19.847], [9.437, -0.084, 19.777], [7.668, -0.124, 23.343], [7.671, 2.916, 18.072], [7.664, 9.122, 21.756], [9.346, 2.708, 20.065], [5.937, 2.723, 20.051], [2.445, 2.778, 20.135], [5.916, 6.283, 23.774], [7.676, 4.132, 19.705], [4.167, -0.126, 23.342], [9.546, 1.294, 18.219], [7.661, 9.417, 19.589], [6.05, 7.478, 14.558], [2.416, 7.713, 22.239], [9.417, 2.466, 22.258], [9.415, 3.84, 23.728], [2.418, 1.026, 23.778], [9.448, 6.689, 18.501], [5.917, 7.713, 22.238], [0.741, 9.254, 19.626], [2.399, 1.441, 18.348], [5.991, 1.552, 18.338], [6.07, 6.772, 18.054], [4.023, 4.26, 19.707], [4.213, 9.409, 19.686], [7.666, 5.133, 23.353], [4.166, 5.133, 23.352], [5.885, 5.24, 19.579], [9.416, 6.282, 23.774], [5.915, 9.087, 23.706], [6.01, 5.479, 16.36], [2.414, 3.84, 23.727], [5.918, 2.465, 22.259], [3.974, 5.712, 17.986], [7.819, 7.941, 18.156], [0.762, 0.079, 18.144], [0.666, 5.132, 23.352], [4.382, 0.227, 17.802], [4.164, 3.873, 21.773], [0.667, -0.124, 23.342], [9.454, 7.965, 20.107], [5.919, 0.069, 19.845], [10.482, 4.935, 17.692], [0.665, 3.874, 21.772], [5.916, 3.841, 23.727], [7.667, 3.875, 21.772], [2.194, 5.289, 19.646], [0.667, 1.351, 21.963], [9.419, 9.085, 23.707], [2.415, 6.282, 23.772], [7.949, 6.968, 14.358], [4.167, 6.596, 21.957], [0.665, 6.596, 21.955], [9.417, 7.712, 22.239], [0.782, 7.594, 18.271], [9.423, 5.307, 19.978], [2.418, 2.465, 22.258], [9.417, 1.025, 23.78], [7.666, 6.596, 21.956], [7.668, 1.351, 21.964], [1.308, 1.302, 14.031], [4.473, 4.132, 12.902], [0.574, 4.014, 19.662], [5.919, 1.025, 23.781], [2.418, 9.088, 23.707], [5.841, 2.963, 16.383], [5.855, 7.976, 19.908], [4.162, 9.121, 21.754], [7.226, 4.126, 16.707], [10.083, 6.014, 15.458], [8.718, 3.835, 15.779], [0.705, 2.585, 18.308], [8.533, 3.261, 13.968], [4.442, 4.355, 16.725], [3.565, 4.188, 15.145], [10.029, 1.361, 16.239], [3.699, 8.269, 18.053], [4.398, 6.498, 14.169], [4.194, 9.266, 16.652], [4.023, 3.003, 18.134], [5.133, 2.862, 14.483], [4.559, 1.24, 14.54], [2.511, 6.872, 18.618], [6.147, 4.395, 12.35], [6.776, 3.56, 13.881], [3.171, 0.177, 14.136], [7.629, 0.363, 18.038], [9.1, 4.749, 13.312]]}, "run_times": ["melt and quench of 2 cells with the learned potential PET-MAD, 64 runs (164 atoms): 2,013 to 5,082 s each on 4 vCPUs (AMD EPYC, Intel Xeon).", "r²SCAN relaxation, 128 runs (164 atoms): 107 to 628 s each on 16 vCPUs (AMD EPYC, Intel Xeon).", "HSE06 single point, 4 runs (164 atoms): 346 to 918 s each on 16 vCPUs (AMD EPYC, Intel Xeon)."]}